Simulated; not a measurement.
{"formula": "Na3Sn2ClF6", "space_group": "R-3c", "property": "relaxed structure and ground state", "method": {"name": "LAK", "program": "VASP 6.6.1", "in_general": "The crystal is relaxed with density functional theory in VASP, a plane-wave PAW code, using LAK, a meta-GGA functional, with spin. DFT starts from a learned potential's guess (PET-MAD or PET-OMat) where that lies near the starting structure, and from the starting structure too where the guess goes far. A few collinear magnetic orders are tried wherever a moment survives, and the relaxation keeps the starting symmetry unless such an order lowers it. All this is at 0 K, for perfectly ordered crystals, without zero-point energy, spin–orbit coupling, a Hubbard U or long-range dispersion forces. VASP gives the energies, forces and stresses, and our own optimiser moves the atoms and the cell, with the stress corrected for the finite cutoff."}, "caution": "Some of these results are doubtful; see the notes after them.", "structure": {"cell": {"a": 5.704, "c": 43.304}, "sites": [["Na", "6b", 0, 0, 0], ["Na", "12c", 0, 0, 0.1839], ["Sn", "12c", 0, 0, 0.1085], ["Cl", "6a", 0, 0, 0.25], ["F", "36f", 0.0416, 0.4135, 0.3075]], "relaxed_in": "LAK", "starting_structure": "a calculated one from the Materials Cloud three-dimensional crystals database, as copied in the data set Massive Atomic Diversity", "before_relaxation": {"space_group": "R-3c", "cell": {"a": 5.726, "c": 43.025}, "sites": [["Na", "6b", 0, 0, 0], ["Na", "12c", 0, 0, 0.1845], ["Sn", "12c", 0, 0, 0.1072], ["Cl", "6a", 0, 0, 0.25], ["F", "36f", 0.0418, 0.4178, 0.3062]]}}, "values": {"volume_Å3_per_atom": 16.95, "density_g_per_cm3": 3.72, "formation_energy_eV_per_atom": -2.692, "band_gap_eV": 3.74, "least_direct_gap_eV": 3.96, "magnetic_order": "none"}, "notes_on_the_results": {"notes": ["Relaxed Na₃Sn₂ClF₆: space group R-3c, 24 atoms in the primitive cell, 16.95 Å³ per atom, 3.72 g/cm³", "Neighbours: Na1 has 6 F at 2.25 Å [NaF₆ octahedron, angles 83 to 97°]. Na2 has 6 F (3 at 2.28 and 3 at 2.44 Å) and 1 Cl at 2.86 Å. Sn has 3 F at 2.10 Å [SnF₃ trigonal pyramid]. Cl has 2 Na at 2.86 Å (180° apart). F has 1 Sn at 2.10 Å and 3 Na (1 at 2.25, 1 at 2.28 and 1 at 2.44 Å). The shortest Na–Sn distance is 3.27 Å, Na–Na 3.38 Å and Sn–Sn 3.95 Å.", "Formation energy: −2.692 eV per atom, from bcc Na (space group Im-3m), grey Sn (space group Fd-3m), Cl₂ molecules and F₂ molecules.", "Magnetism: no moments survive from a start with parallel spins.", "Band gap (LAK): 3.74 eV, indirect, from the zone-boundary point k = (0, 0.5, 1) to a point near k = (0.33, 0.33, 0). The least direct gap is 3.96 eV, at a point near k = (0.25, 0.37, 1). Here k is in the reciprocal axes of the conventional cell.", "With the PAW file Sn_sv_GW, LAK's forces can be rough on this run's grid, so the atoms' positions and the cell may be slightly off, and with them the gap and its edges' k-points."], "on_the_method": {"caveats": ["With the PAW file Sn_sv_GW, LAK's forces can be rough on this run's grid, so the atoms' positions and the cell may be slightly off, and with them the gap and its edges' k-points."]}}, "run_times": {"this_calculation": ["The learned potential PET-MAD, first guess at the structure, which DFT may not use (24 atoms): 10 s on 4 vCPUs (Intel Xeon).", "VASP, LAK single point (24 atoms, 16 k-points, spin-polarised, light settings): 7.9 min on 4 vCPUs (AMD EPYC).", "VASP, LAK single point (24 atoms, 64 k-points): 4.2 min on 16 vCPUs (AMD EPYC).", "The learned potential PET-OMat, finite-difference Hessian to precondition DFT's relaxation (24 atoms): 9 s on 4 vCPUs (Intel Xeon).", "VASP, LAK relaxation (24 atoms, 16 k-points, 5 steps): 12 min on 16 vCPUs (AMD EPYC).", "VASP, LAK single point with band energies (24 atoms, 32 k-points, bands at 105 k-points): 20 min on 16 vCPUs (AMD EPYC).", "Together these used 10 vCPU-hours."]}}